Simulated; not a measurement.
{"material": "amorphous Fe₇₆B₁₃Zr₁₁", "nominal_atomic_percent": {"B": 13.0, "Fe": 76.0, "Zr": 11.0}, "how_its_cells_were_made": "The learned potential PET-OMat-S 1.0 cooled 4 melts of about 100 atoms (starting temperature 2900 to 3200 K) at 79 to 89 K/ps, with its pressure corrected to DFT's, to 45% of their starting temperature, and then to 300 K in a few ps. VASP, in r²SCAN at one k-point, with collinear spin from a ferromagnetic start, then relaxed each glass's atoms and volume at 0 K. So fast a quench leaves more disorder than a real glass has, and the composition may really crystallise or unmix.", "cell": "Number 4 of 4. One cell's values scatter about the glass's.", "atoms_in_the_cell": {"B": 14, "Fe": 78, "Zr": 11}, "structure": {"method": "A learned potential's quench, relaxed in r²SCAN by VASP.", "cubic_cell_side_angstrom": 10.777, "positions_angstrom": {"B": [[3.45, 2.91, 8.25], [4.91, 1.09, 5.18], [6.34, 2.51, 0.08], [6.03, 8.11, 3.78], [1.83, 8.84, 3.33], [9.75, 0.45, 1.34], [5.18, 0.39, 8.8], [2.82, 1.6, 2.13], [8.87, 7.4, 9.52], [1.0, 5.48, 6.08], [4.2, 8.39, 10.75], [5.28, 9.29, 2.8], [10.74, 0.43, 6.06], [9.68, 6.41, 8.21]], "Fe": [[6.97, 3.25, 1.97], [9.78, 1.73, 10.06], [9.82, 5.8, 10.4], [3.73, 9.62, 9.16], [8.37, 2.85, 7.84], [6.04, 3.7, 8.91], [4.02, 7.25, 3.12], [6.82, 4.31, 6.74], [8.21, 1.13, 3.52], [4.87, 2.19, 1.53], [3.33, 9.17, 1.82], [3.38, 7.06, 9.23], [5.68, 7.84, 1.37], [7.83, 7.0, 0.5], [1.5, 7.27, 2.05], [1.4, 5.93, 10.77], [10.33, 3.98, 8.93], [4.63, 10.52, 6.85], [5.38, 1.98, 7.44], [0.62, 9.8, 1.68], [8.18, 3.46, 10.4], [10.65, 9.66, 7.42], [2.87, 6.26, 6.82], [7.07, 1.34, 9.28], [1.83, 6.94, 4.61], [0.2, 1.97, 7.59], [6.25, 10.31, 4.5], [5.4, 5.95, 8.04], [10.47, 0.51, 3.54], [3.34, 4.72, 9.2], [5.01, 4.35, 3.01], [7.9, 7.43, 4.42], [8.01, 6.42, 6.57], [10.3, 7.92, 0.65], [4.24, 4.26, 7.01], [0.16, 7.91, 9.11], [10.51, 8.3, 3.49], [7.91, 5.38, 8.81], [9.48, 2.01, 5.47], [9.03, 0.56, 7.69], [6.07, 1.87, 3.62], [7.87, 1.27, 0.97], [3.55, 2.44, 3.82], [2.67, 4.34, 5.05], [9.61, 2.6, 2.2], [2.67, 5.28, 2.94], [6.83, 10.24, 7.71], [3.11, 0.98, 8.48], [1.74, 3.76, 7.21], [9.08, 6.78, 2.49], [10.13, 6.2, 4.65], [0.18, 5.15, 2.45], [0.09, 3.71, 0.48], [6.69, 6.18, 2.73], [4.49, 8.11, 7.32], [9.81, 4.74, 6.75], [6.48, 8.43, 6.11], [3.62, 6.58, 0.87], [2.1, 8.54, 7.56], [5.29, 3.3, 5.21], [3.31, 1.99, 6.23], [2.97, 0.51, 0.45], [1.26, 2.89, 2.99], [2.02, 0.23, 3.39], [0.86, 1.45, 1.14], [1.03, 5.83, 8.28], [4.5, 2.18, 9.95], [1.98, 0.01, 6.72], [1.23, 1.82, 5.19], [4.38, 0.34, 2.96], [1.66, 2.64, 9.56], [8.65, 4.8, 1.51], [10.75, 7.39, 6.53], [0.93, 9.49, 5.11], [0.2, 3.94, 4.81], [8.68, 8.42, 7.71], [7.14, 1.43, 5.93], [2.0, 8.46, 10.67]], "Zr": [[2.86, 3.7, 0.94], [5.58, 10.53, 0.42], [5.8, 5.1, 0.25], [7.99, 9.32, 2.31], [0.92, 10.64, 9.56], [3.73, 9.16, 4.89], [8.02, 4.24, 4.33], [8.86, 9.78, 5.36], [6.33, 7.98, 9.31], [8.73, 9.88, 10.08], [5.23, 6.12, 5.2]]}}, "density": {"method": "The volume that VASP's r²SCAN gave after the learned potential's quench.", "known_error": "Against 31 measured amorphous metals it was 3% high on average, and its root-mean-square error in a change was 9%.", "g_per_cm3": 7.31}}